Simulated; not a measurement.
{"formula": "NdPO4", "space_group": "P6_222", "property": "piezoelectric response", "method": {"name": "r²SCAN, from the Berry phases and stresses of strained cells, the Born charges and the vibrations at Γ, at 0 K", "program": "our DFT code", "known_error": "In our tests of r²SCAN on three crystals like wurtzite, d₃₃ was 2 to 20% from the measured one, and a soft crystal's coefficients, or those whose electrons' and atoms' parts largely cancel, can be much further off; none of those tests used our PAW files with 4f in the core."}, "notes": ["The coefficients are the independent ones of one domain, in Voigt's notation, with x along a and y in the plane of a and b. e is for a held strain, and d for a free crystal. Both change sign in the inverted crystal.", "The remaining notes are on the crystal's structure and ground state.", "A real form can lie above another if it is made at high pressure or temperature. DFT can also misrank two forms, as r²SCAN puts rutile above anatase, and hcp Co above bcc.", "Nd is calculated as trivalent, with its 4f electrons held in the core, so their moment and levels are left out. Its PAW file is pslibrary's, regenerated with an added f projector that was set by agreement with VASP.", "The gap in r²SCAN is usually too narrow, but the 4f levels that are left out, above all Pr's and Tb's, can really lie inside a wide gap, and make the real one narrower still."], "caution": "Some of these results are doubtful; see the notes after them.", "structure": {"cell": {"a": 7.13, "c": 6.357}, "sites": [["Nd", "3c", 0.5, 0, 0], ["P", "3d", 0.5, 0, 0.5], ["O", "12k", 0.137, 0.4464, 0.3152]], "relaxed_in": "r²SCAN", "starting_structure": "a calculated one from the Materials Project"}, "values": {"largest_longitudinal_e_C_per_m2": 0.0, "largest_longitudinal_d_pC_per_N": 0.0, "largest_shear_d_pC_per_N": 0.7, "size_of_hydrostatic_d_pC_per_N": 0.0, "largest_longitudinal_g_mV_m_per_N": 0.0, "largest_thickness_coupling_k2_percent": 0.0, "largest_shear_thickness_coupling_k2_percent": 0.0, "largest_clamped_film_e31f_C_per_m2": 0.03, "largest_harvesting_figure_GPa": 0.02, "e_C_per_m2": {"e14": -0.03}, "d_pC_per_N": {"d14": -0.7}, "elastic_constants_GPa": {"C11": 176, "C12": 63.0, "C13": 59.7, "C33": 252, "C44": 42.9}}, "ground_state": {"method": "r²SCAN", "program": "our DFT code", "energy_above_hull_meV_per_atom": 35, "magnetic_order_without_4f_moments": "none"}, "notes_on_the_results": {"notes": ["Its symmetry allows a shear response alone, and no longitudinal one. Of e₁₄, +0.03 comes from the electrons with the atoms held, and −0.06 from the atoms' shifts, to which the vibration at 1003 cm⁻¹ (58% O and 42% P, by kinetic energy) gives −0.21.", "A plate's most nearly longitudinal thickness vibration has a coupling k² of under 0.1%, however the plate is cut. A shear thickness vibration's k² is under 0.1% in any cut.", "In a film that its substrate holds in the plane, the transverse coefficient e₃₁,f, which is the charge on its faces for a stretch in the plane, is up to 0.03 C/m² in size, with the film's normal along any direction normal to c. The harvesting figure e₃₁,f²/ε is under 0.1 GPa.", "The largest shear coefficient of any cut is 0.7 pC/N in size, with the field along any direction normal to c, and the shear in the plane normal to the field. The crystal isn't polar, so an equal pressure on all sides gives no polarisation.", "No total e here reaches 0.1 C/m², and two programs' values can differ by 0.02 C/m², so e and the figures that follow from it are rough.", "The remaining notes are on the crystal's structure and ground state.", "The crystal lies 35 meV per atom above another structure of this formula, a measured one (COD 9001650) in space group P2_1/c."]}, "run_times": {"this_property": ["Our DFT code, r²SCAN DFPT Γ-point phonons, permittivity and Born charges with their ground state (18 atoms, 4×4×4 k-mesh): 3.4 min on 16 vCPUs (AMD EPYC).", "Our DFT code, r²SCAN single point with Berry-phase polarisation, 5 runs (18 atoms, 4×4×4 k-mesh): 21 to 50 s each on 4 vCPUs (Intel Xeon), summing to 2.8 min.", "Together these used 66 vCPU-minutes."]}}